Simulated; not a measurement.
{"formula": "CuGa5", "space_group": "I4/mcm", "property": "orbital make-up of the electronic states", "method": {"name": "r²SCAN, with Löwdin's projections of the states", "program": "our DFT code", "known_error": "In our tests on 61 crystals, our DFT code and VASP agreed within 0.05 eV on a centre and 1 point on a share nine times in ten, but another choice of orbitals often changes a share by 10 to 60% of itself, and typically moves a centre by 0.1 eV, or by 0.3 for an early metal's d and 0.7 for a metal's p."}, "notes": ["Our DFT code projects the states on free atoms' orbitals, made orthogonal by Löwdin's method, and our own script averages over energy, so counts and shares are approximate.", "A shell's centre is the mean energy of the middle 80% of its filled states, over all its element's atoms, and its marks are the means around their 10% and 90% points. Its count includes its share of the bonds, so a formally empty shell has one too.", "Energies are from the Fermi level, and states are counted down to −12 eV, or −17 for Ga 4s and Ga 4p. A shell may have gaps between its marks, so its centre is a mean and needn't be a level. Weight in a distant band can pull a mark far out, and the centre too.", "Densities of states are of both spins, and are converged to about 5%, except beside narrow peaks and in dips. Those at the Fermi level are averaged over about 0.1 eV, so beside a steep edge they take in its tail.", "The rest of the states lies in shells that aren't named, such as most elements' outer s, or in no orbital, as between the atoms. Most metals' empty p shells aren't projected on, so their neighbours' counts and shares take in part of that weight."], "values": {"filled_shells": {"Cu 3d": {"electrons_per_atom": 9.6, "centre_eV": -4.19, "lower_mark_eV": -5.2, "upper_mark_eV": -3.1}, "Ga 4s": {"electrons_per_atom": 1.2, "centre_eV": -6.04, "lower_mark_eV": -10.4, "upper_mark_eV": -1.3}, "Ga 4p": {"electrons_per_atom": 2.0, "centre_eV": -4.45, "lower_mark_eV": -9.5, "upper_mark_eV": -0.9}}, "states_at_the_fermi_level_per_eV_per_atom": 0.27, "mean_states_per_eV_per_atom_in_ranges_from_the_fermi_level": {"−1.5 to 0 eV": 0.3, "−0.3 to 0 eV": 0.27, "0 to 0.3 eV": 0.32, "0 to 1.5 eV": 0.36}, "shares_at_the_fermi_level_percent": {"Ga 4p": 59, "Ga 4s": 29, "Cu 3d": 6, "the rest": 5}, "states_at_the_fermi_level_per_eV_per_atom_of_its_element": {"Cu 3d": 0.1, "Ga 4s": 0.095, "Ga 4p": 0.19}}, "structure": {"cell": {"a": 6.332, "c": 9.942}, "sites": [["Cu", "4a", 0, 0, 0.25], ["Ga", "4c", 0, 0, 0], ["Ga", "16l", 0.1492, 0.6492, 0.1396]], "relaxed_in": "r²SCAN", "starting_structure": "a calculated one from the Alexandria database"}, "ground_state": {"method": "r²SCAN", "program": "our DFT code", "energy_above_hull_meV_per_atom": 75, "magnetic_order": "none"}, "notes_on_the_results": {"notes": ["Within 1.5 eV of the Fermi level the density of states, per eV and atom and averaged over about 0.1 eV, is highest (0.41) at +0.40 eV. Within 1.5 eV of the Fermi level it is lowest (0.22) at −0.45 eV."]}, "run_times": {"this_property": ["Our DFT code, r²SCAN single point with density of states (12 atoms, 7×7×7 k-mesh, 13×13×13 k-mesh for the density of states): 24 s on 16 vCPUs (AMD EPYC)."]}}